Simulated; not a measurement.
{"defect": "C in place of O", "place": "9.3 Å from the electrode's outer plane at interface 1, in the monoclinic HfO₂", "stack": "monoclinic HfO₂(010) between TiN(001) electrodes", "series": ["C in place of O, in a stack of monoclinic HfO₂(010) between TiN(001) electrodes, by its depth", "Impurities in place of O in the middle of the oxide, in a stack of monoclinic HfO₂(010) between TiN(001) electrodes, by the element", "C in place of O in the middle of the oxide, for monoclinic HfO₂ between electrodes, by the electrode"], "model": "The clean cell has 288 atoms and an area of 107 Å², with sides of 10.6 and 10.7 Å. It repeats the electrode and the oxide with no vacuum, so it's a shorted capacitor with two interfaces, whose outer planes of metal are 21.5 Å apart. The electrode is 5 atomic planes of rock-salt TiN(001). It's strained by +2.5% and −3.0% in the plane, to fit the oxide, which has r²SCAN's lattice. The oxide has its exact formula, with no further oxygen for the electrode. From interface 1 to 2, its planes of 8 cations have 12, 12, 16, 16, 16, 16, 13 and 11 O atoms before, between and after them. The electrode has drawn O outwards, so that the oxide's outer layers are rebuilt and have O vacancies of their own. The learned potential PET-MAD annealed its faces from 2200 K, with springs that kept the electrode whole and the layers from mixing. r²SCAN took the lowest of 3 such stacks, tried 14 local disturbances on it (none of the last round lowered it by over 0.06 eV), and relaxed its atoms and period. It is one model, and a real interface has many structures. ", "method": "Plane-wave PAW DFT, with waves that fade out about a cutoff of 510 eV and end at 561, a shifted 2×2×1 k-mesh and 0.2 eV of Gaussian smearing, extrapolated to none. The meta-GGA r²SCAN and the screened hybrid HSE06 each relaxed all the atoms, and the meta-GGA LAK is a single point on r²SCAN's structures. Each functional's last run had a search for lower electronic states, and a free spin unless a note says otherwise. A hybrid gives the oxide the widest gap of these, and is the least suited to the metal. The learned potential PET-MAD relaxed 14 starts at this site. r²SCAN relaxed 3 of the resulting forms, and then the lowest with its ions moved as for a higher and a lower charge. HSE06 began from r²SCAN's lowest, from any near rival of another charge, and with those moves if a level lay near the Fermi level. Before r²SCAN's lowest form was chosen, another learned potential relaxed 64 distortions of the best so far, and r²SCAN relaxed 1 of the new forms that it gave. The lattice is the clean stack's. Every formation energy includes r²SCAN's step to a 4×4×1 mesh, which is +0.02 eV. The oxide's band edges are its bulk's in the same functional, lined up by the potential at its inner atoms. The cell is neutral, so any charge on the defect comes from the electrodes, whose Fermi level sets it. Every value is for this cell's 9.4 × 10¹³ defects per cm², with no correction to a lone defect. Inside the oxide that density favours smaller charges, lowers a positive defect's levels and raises a negative one's. No value has vibrations or temperature.", "known_errors": "Against 10 measured barriers for electrons, in stacks with stoichiometric interfaces, HSE06 was 1.34 eV off on average (42% of their size), mostly too low. That failed our check, as it did no better between like cases than predicting no change. Against 8 measured barriers for electrons, in stacks with oxidised interfaces, HSE06 was 0.80 eV off on average (25% of their size), mostly too low. That failed our check, as it did no better between like cases than predicting no change. A defect's shift of the barrier had the measured sign in 9 of 9 cases in HSE06, as a median over sites, though 7 of those medians were under 0.1 eV. No formation energy or size of a shift was checked. Where this model's barriers differ from a real gate's, a defect inside the oxide can take another charge there, and its energy differs by about its charge times that. In r²SCAN, doubling the cell's area (at one k-point) lowered the formation energies of charged defects inside the oxide by 0.07 to 0.21 eV in HfO₂ (four cases, averaging 3.5% of their mean size) and by 0.4 to 0.5 eV in SiO₂ (three, 23%). It moved two in amorphous Al₂O₃ by −0.1 and +0.7 eV, the second of which had rebuilt the small cell's glass, and two at an interface by up to 0.06 eV. A harder search, from other random starts, agreed within 0.02 eV in 22 of 23 sampled cases, and lowered one O vacancy in a glass by 1.4 eV (23%). Both used only PET-MAD. Further starts from another learned potential lowered 5 of 50 cases by over 0.1 eV, by a median of 0.4 eV (19%) and up to 4.8, and the method says whether this case had those. No search annealed, so a lower form can still be missed, above all in a glass.", "notes": ["In HSE06 and r²SCAN the bonding also changed over 5 Å from the defect (O138–Hf153 and Hf153–O169), which is particular to this model, and the bands' shifts include that dipole. Atoms there moved by up to 1.0 Å, so in another cell the energy could differ by half an eV or more.", "By a continuum model that is good to about a factor of two, with a charge of −2 its periodic copies raise the formation energy by roughly 0.3 eV, against a lone defect's between the same electrodes.", "The clean oxide has filled states of its own in its gap, 0.6 eV under the Fermi level in r²SCAN."], "conventions": "A formation energy exchanges atoms with graphite and O₂ molecules. A solid element has its r²SCAN structure and no spin. Edges and peaks count from the Fermi level, and the near atoms' places from the defect, with z rising through the oxide from interface 1 to 2. The barrier runs from the Fermi level to the oxide's conduction edge, and HSE06's is for its own relaxed stack. The bands' shift fades towards a far electrode because the two are shorted. A peak is one in the density of Kohn–Sham states on the oxide's atoms near the defect, between −5 and +2.8 eV, and isn't a charge transition level. An orbital of both spins that lay wholly on those atoms would count as two states. The defect's charge state counts from the clean site, and is inferred from the count of electrons, the spin and the electrode's gain of Bader electrons, where those agree. Other charge states are given if they were found within 0.7 eV in r²SCAN, or 0.35 in HSE06. The electrode's gain is a tenth to four fifths of the charge, since the oxide's polarisation offsets part of it, and its outer layer can take part.", "the_site_in_the_clean_stack_in_r²SCAN": [{"atom": "O198", "bonds_angstrom": ["Hf 2.02", "Hf 2.04", "Hf 2.13"], "bader_charge": -1.34}], "formation_energy_eV": {"HSE06": 6.8, "LAK": 7.25, "r²SCAN": 7.16}, "inferred_charge_state": {"HSE06": "−2", "LAK": "−2", "r²SCAN": "−2"}, "agreement_of_the_functionals": {"formation_energy": "the same sign in all, with a spread of 0.45 eV, or 6% of its mean size"}, "relaxed_structure": {"HSE06": {"bonds_angstrom": {"C289": {"Hf182": 2.07, "Hf206": 2.17, "Hf202": 2.17, "Hf177": 2.18}}, "new_bonds_between_host_atoms_angstrom": {"O138–Hf153": 2.13, "O140–Hf158": 2.26, "Hf153–O174": 2.19}, "broken_bonds_angstrom": {"Hf153–O169": 3.09, "O167–Hf177": 2.83, "Hf177–O193": 2.91}, "largest_move_of_a_host_atom_angstrom": {"within 5 Å": 0.72, "beyond": 1.01}, "near_atoms_angstrom": {"C289": [0.0, 0.0, 0.0], "Hf182": [-1.3, 1.33, -0.91], "Hf206": [-0.4, -1.39, 1.61], "Hf202": [1.28, 1.29, 1.18], "Hf177": [1.58, -0.95, -1.16], "O185": [2.61, 0.23, 0.07], "O189": [0.93, -2.46, 0.15], "O210": [1.19, -0.33, 2.46], "O192": [0.06, 2.78, 0.19], "O186": [-2.89, 0.22, -0.08], "O194": [-1.78, -2.35, 0.25], "O162": [0.74, -0.21, -2.94], "O174": [-1.88, -0.17, -2.46], "O170": [-0.06, 2.26, -2.33], "O222": [-1.43, -0.34, 3.07], "O218": [-0.08, 2.22, 2.78], "O171": [0.58, -2.72, -2.38]}}, "r²SCAN": {"bonds_angstrom": {"C289": {"Hf182": 2.07, "Hf177": 2.14, "Hf206": 2.16, "Hf202": 2.19}}, "new_bonds_between_host_atoms_angstrom": {"O138–Hf153": 2.19, "O140–Hf158": 2.27, "Hf153–O174": 2.15, "O161–Hf181": 2.37}, "broken_bonds_angstrom": {"O167–Hf177": 3.06, "Hf177–O193": 2.92, "Hf181–O195": 2.86}, "largest_move_of_a_host_atom_angstrom": {"beyond": 0.91}}}, "other_minima_without_the_electronic_search": {"HSE06": [{"eV_higher": 0.38, "bonded_to": "three Hf"}], "r²SCAN": [{"eV_higher": 0.15, "bonded_to": "three Hf"}, {"eV_higher": 2.48, "bonded_to": "three Hf and one O"}, {"eV_higher": 2.56, "bonded_to": "three Hf and one O"}]}, "electrons": {"HSE06": {"oxide_edges_nearest_the_defect_in_the_clean_stack_eV": {"valence": -4.62}, "those_edges_as_the_layer_of_defects_shifts_them_eV": {"valence": -3.82, "conduction": 1.86}, "peaks_that_it_adds_in_that_gap": [{"eV": -2.48, "state": "filled", "states_on_the_near_atoms": 4.3, "mostly_on": ["C289"]}], "bader_electrons_gained_by_the_electrode": -0.97, "bader_charges": {"C289": -1.97, "Hf182": 2.6, "Hf206": 2.64, "Hf202": 2.63, "Hf177": 2.6}, "their_changes_from_the_clean_stack": {"Hf182": -0.16, "Hf206": -0.13, "Hf202": -0.15, "Hf177": -0.16}, "spin_on_the_near_atoms_muB": 0.0, "shift_of_the_oxide's_bands_eV_by_distance_from_that_interface": {"5 Å": 0.47, "8 Å": 0.79, "12 Å": 0.75, "15 Å": 0.51, "17 Å": 0.31}}, "LAK": {"oxide_edges_nearest_the_defect_in_the_clean_stack_eV": {"valence": -3.95}, "those_edges_as_the_layer_of_defects_shifts_them_eV": {"valence": -3.09, "conduction": 1.71}, "peaks_that_it_adds_in_that_gap": [{"eV": -1.97, "state": "filled", "states_on_the_near_atoms": 4.3, "mostly_on": ["C289"]}], "bader_electrons_gained_by_the_electrode": -0.94, "bader_charges": {"C289": -2.02, "Hf182": 2.62, "Hf177": 2.59, "Hf206": 2.65, "Hf202": 2.66}, "their_changes_from_the_clean_stack": {"Hf182": -0.15, "Hf177": -0.18, "Hf206": -0.12, "Hf202": -0.12}, "spin_on_the_near_atoms_muB": 0.0, "shift_of_the_oxide's_bands_eV_by_distance_from_that_interface": {"5 Å": 0.45, "12 Å": 0.84, "15 Å": 0.57, "17 Å": 0.35}}, "r²SCAN": {"oxide_edges_nearest_the_defect_in_the_clean_stack_eV": {"valence": -3.8}, "those_edges_as_the_layer_of_defects_shifts_them_eV": {"valence": -2.99, "conduction": 1.6}, "peaks_that_it_adds_in_that_gap": [{"eV": -1.82, "state": "filled", "states_on_the_near_atoms": 3.6, "mostly_on": ["C289"]}], "bader_electrons_gained_by_the_electrode": -0.89, "bader_charges": {"C289": -1.93, "Hf182": 2.56, "Hf177": 2.54, "Hf206": 2.6, "Hf202": 2.6}, "their_changes_from_the_clean_stack": {"Hf182": -0.16, "Hf177": -0.18, "Hf206": -0.13, "Hf202": -0.13}, "spin_on_the_near_atoms_muB": 0.0, "shift_of_the_oxide's_bands_eV_by_distance_from_that_interface": {"5 Å": 0.42, "8 Å": 0.76, "12 Å": 0.79, "15 Å": 0.52, "17 Å": 0.32}}}, "run_times": ["search of the defect's forms with the learned potential PET-MAD (288 atoms): 207 s on 16 vCPUs (AMD EPYC).", "relaxation with r²SCAN, 2 runs (288 atoms): 193 to 2,281 s each on 16 vCPUs (AMD EPYC, AMD EPYC 9755).", "single point with r²SCAN, 5 runs (288 atoms): 371 to 2,367 s each on 32 vCPUs (AMD EPYC, AMD EPYC 9755, Intel Xeon).", "relaxation with r²SCAN, 6 runs (288 atoms): 868 to 1,719 s each on 32 vCPUs (AMD EPYC 9755, Intel Xeon).", "relaxations with a learned potential, and not DFT (288 atoms): 11 s on one shared H100.", "single point with HSE06, 2 runs (288 atoms): 215 to 234 s each on one H200.", "relaxation with HSE06 (288 atoms): 38 s on one H200.", "relaxation with HSE06, 2 runs (288 atoms): 983 to 2,364 s each on 60 vCPUs (AMD EPYC).", "single point with HSE06 (288 atoms): 264 s on one H100.", "relaxation with HSE06 (288 atoms): 54 s on one H100.", "single point with LAK, 3 runs (288 atoms): 1,003 to 3,202 s each on 32 vCPUs (AMD EPYC 9755, Intel Xeon)."]}